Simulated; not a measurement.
{"formula": "Ag3AmSe3", "space_group": "R-3", "property": "relaxed structure and formation energy", "method": {"name": "r²SCAN", "program": "dft", "known_error": "On compounds of Pa to Cm in our tests, with or without rVV10, it missed over 50 measured formation enthalpies by 0.07 to 0.08 eV per atom and 147 volumes by 2.2% on average."}, "notes": ["DFT took every step of the relaxation. No distortion of lower symmetry was looked for, except any that an order of spins or orbitals brings, so the crystal may be unstable against one.", "The values with spin–orbit coupling rest on a further run, with no atom moved and the spins started along c. All the others leave it out. With Pa to Cm we haven't tested the coupling's effect on the formation energy against measurement, and it can differ much between functionals and between programs.", "The hull is built from a list of measured and predicted phases of these elements, in the same method. Most of those were relaxed by a learned potential and then loosely by DFT, which in a few left the potential's cell as it was.", "In our tests the cohesive energies of 22 transition metals missed by 0.4 eV per atom on average, and a compound carries its elements' errors in proportion.", "In our tests the cohesive energies of Th to Cm missed by up to 1 eV per atom.", "The density takes Am's mass number as 243.", "The states at the Fermi level are averaged over about 0.1 eV.", "Our list of phases has no other structure of this formula, so none was compared.", "Nearly all the compounds of Am from which the hull is built are copies of like elements' compounds, so a missing competing phase is likelier than usual.", "A partly filled 5f shell has several states in r²SCAN, and a calculation can end in one that is up to 0.1 eV per atom above the lowest, with another gap and another ranking of the magnetic orders. In our tests against measurement, r²SCAN bound trivalent americium too weakly, by about 0.8 eV for each Am atom, and tetravalent by 0.4. So it can make americium divalent where it really isn't.", "The moments on americium are the spins alone, without the orbital moment. In trivalent americium, the usual kind, the orbital moment cancels the spin, so americium may really have no moment.", "Americium has no stable isotope, so this crystal is radioactive.", "r²SCAN puts the filled 5f levels of americium too high and the empty ones too low, which can close a gap, and then makes its magnetic order unreliable.", "r²SCAN can give a metal moments that are too large, or that the real one lacks, and can choose the wrong order."], "values": {"formation_energy_eV_per_atom": -0.739, "energy_above_hull_meV_per_atom": 6, "cohesive_energy_eV_per_atom": 3.38, "band_gap_eV": 0.0, "states_at_fermi_level_per_eV_per_atom": 0.45, "unenhanced_sommerfeld_coefficient_mJ_per_K2_per_mol_of_atoms": 1.05, "density_g_per_cm3": 7.84, "volume_Å3_per_atom": 24.32, "magnetic_order": "ferromagnetic", "kind_of_order_is_decided_in_this_method": true, "net_moment_μB_per_formula_unit": 6.0, "formation_energy_with_spin_orbit_eV_per_atom": -0.75, "band_gap_with_spin_orbit_eV": 0.0, "states_at_fermi_level_with_spin_orbit_per_eV_per_atom": 0.55, "dimensions_of_bonding": 3, "is_polar": false, "nearest_neighbours_Å": {"Ag–Se": 2.65, "Am–Se": 2.95}, "neighbours": {"Ag": "4 Se at 2.65 to 2.78 Å and 3 Ag (2 at 2.99 and 1 at 3.03 Å) [AgSe₄ tetrahedron, angles 104 to 116°]", "Am": "6 Se (3 at 2.95 and 3 at 2.96 Å) [AmSe₆ octahedron, angles 86 to 94°]", "Se": "4 Ag at 2.65 to 2.78 Å and 2 Am at 2.95 and 2.96 Å"}, "shortest_distances_of_other_pairs_Å": {"Ag–Am": 3.63}, "lowest_mixture_of_other_formulas": [{"formula": "Ag2Se", "space_group": "P2_12_12_1", "share_of_atoms": 0.643, "formation_energy_eV_per_atom": -0.132, "structure_is_from": "the Materials Project"}, {"formula": "Am3Se4", "space_group": "I-43d", "share_of_atoms": 0.25, "formation_energy_eV_per_atom": -1.972, "structure_is_by_analogy": true}, {"formula": "AmSe2", "space_group": "P2_1/c", "share_of_atoms": 0.107, "formation_energy_eV_per_atom": -1.554, "structure_is_by_analogy": true}], "energy_above_that_mixture_meV_per_atom": 6}, "structure": {"cell": {"a": 7.485, "c": 21.057}, "sites": [["Ag", "18f", 0.003, 0.344, 0.3729], ["Am", "6c", 0, 0, 0.1665], ["Se", "18f", 0.0008, 0.6658, 0.4245]], "relaxed_in": "r²SCAN", "before_relaxation": {"source": "a guess, made by putting other elements into another crystal's structure, with its cell estimated from like compounds, by learned potentials and a fit to DFT's volumes", "space_group": "R-3", "cell": {"a": 7.557, "c": 21.003}, "sites": [["Ag", "18f", 0.0045, 0.3497, 0.3741], ["Am", "6c", 0, 0, 0.1668], ["Se", "18f", 0.0004, 0.669, 0.426]]}}, "notes_on_the_results": {"notes": ["Through its 4 Se, Ag shares edges with 3 Ag and 2 Am, and corners with 6 Ag (Ag–Se–Ag 104 to 107°) and 4 Am. Through its 6 Se, Am shares edges with 6 Ag and 3 Am, and corners with 12 Ag.", "The formation energy is relative to fcc Ag, distorted double hcp Am (antiferromagnetic in r²SCAN, unlike the real metal) and trigonal Se.", "The relaxed crystal is itself among the listed phases, one built by analogy with a form of SmAg₃Se₃."]}, "run_times": {"relaxation_and_ground_state": ["r²SCAN single point, 2 runs (14 atoms, spin-polarised): 93 s (3×3×3 k-mesh) and 1.8 min (4×4×4 k-mesh, light settings) on 4 vCPUs (Intel Xeon).", "r²SCAN single point, 19 runs (spin-polarised): from 38 s (14 atoms, 4×4×4 k-mesh, light settings) to 21 min (56 atoms, 98 k-points) on 16 vCPUs, summing to 67 min.", "r²SCAN relaxation, 3 runs (spin-polarised): from 5.4 min (14 atoms, 5×5×5 k-mesh, 6 steps) to 34 min (56 atoms, 98 k-points, 4 steps) on 16 vCPUs (Intel Xeon), summing to 51 min.", "r²SCAN single point with band energies, 2 runs (14 atoms, 392 k-points, spin-polarised): 2.6 min (bands at 145 k-points) and 2.9 min (bands at 3 k-points) on 16 vCPUs (Intel Xeon).", "r²SCAN single point with density of states (14 atoms, 4×4×4 k-mesh, 8×8×8 k-mesh for the density of states, spin-polarised): 58 s on 16 vCPUs (Intel Xeon).", "r²SCAN+SOC single point with density of states (14 atoms, 4×4×4 k-mesh, 8×8×8 k-mesh for the density of states): 12 min on 16 vCPUs (Intel Xeon).", "Together these used 36 vCPU-hours."]}}